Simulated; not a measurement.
{"step": "AlI* + H* → Al* + HI*", "face": "D0₂₃-ZrAl₃(110)", "about": "Part of a network of reactions for the thermal atomic layer deposition of ZrAl3 on itself. The slab was cut from the crystal at rev-vdW-DF2's lattice (a = 4.007, c = 17.296 Å), and is 8.6 Å thick, with its lowest 57% of atoms held and Al outermost. In rev-vdW-DF2 it had the lowest surface energy of 26 endings of 5 low-index faces that aren't polar, each in its smallest cell, at chemical potentials midway between those of the film's equilibria with its two neighbouring solids. In rev-vdW-DF2's tests of this slab with Cl, CO and an adatom, a finer k-mesh than the energies' moved an energy of adsorption by up to 0.03 eV (1.9%), a wider cell (where the site was the same) by 0.01 eV (0.7%), and more held layers by 0.05 eV (3.6%), where the percentages are of those energies' mean size. The film is taken to be this form of the crystal, though it may grow in another, or be amorphous.", "method": "Plane-wave PAW DFT in our DFT code. rev-vdW-DF2 made the structures and vibrations, from starts that learned potentials proposed, and r²SCAN+rVV10, optB88-vdW and RPBE are single points on those structures. optB88-vdW is close kin to rev-vdW-DF2, so their agreement shows little, and RPBE has no dispersion, so it binds large fragments too weakly. A star marks what is adsorbed. Each fragment is alone in its cell on a clean face, where a film that grows is crowded and rough. Energies are electronic, with no zero-point energy unless they say so. The slab is Al66Zr18, with its lowest 48 atoms held, in a cell of 1.47 nm² by 25 Å, with a dipole correction. Its k-mesh is 2×2 shifted for structures and 3×3 shifted for energies, which are extrapolated from a Gaussian smearing of 0.2 eV. Each energy had a search for lower electronic states. rev-vdW-DF2's also tested for a magnet, and the other methods have spin only where it found one. Reactants and products are each at their lowest found, and apart, from runs that aren't among those timed here.", "search": "The learned potential PET-MAD began 36 scans and 80 guesses with the bonds half made, and refined the lowest. Another learned potential climbed from 32 copies of the lowest tops.", "known_errors": ["Against 9 binding energies of H, O and small molecules on Ru, Rh and Ir, derived from measurements, the mean absolute error was 0.33 eV (29% of the mean size) in rev-vdW-DF2, 0.49 (43%) in r²SCAN+rVV10, 0.33 (29%) in optB88-vdW and 0.29 (25%) in RPBE. In rev-vdW-DF2, all of them were too strong. RPBE's error is mostly that of NH₃ and two alkanes, which it binds too weakly or not at all. In rev-vdW-DF2, 7 differences between them of over 0.2 eV (0.61 on average) were 25% off, and 100% had the right sign. So rev-vdW-DF2 missed our pass mark (0.2 eV and 25%, with differences under 50% off and 85% right in sign). Trends between faces are barely tested. No measured case had a halogen, a precursor or a large ligand, or was on Mo or a compound.", "In all 26 whole reactions that were checked against tabulated enthalpies (of metal halides, carbonyls and RuO₄), all four methods put the way from the gaseous precursor to the film too far uphill, by a mean 1.6 to 1.9 eV a molecule (47% to 57% of the mean size). Their spread doesn't show this error, and how it's shared among the steps is unknown.", "A random 162 steps were searched again on PET-MAD alone, about three times as hard and from another seed. In rev-vdW-DF2 its top was over 0.1 eV lower (about 14% of a typical barrier) in 24, and that much higher in 11. Only 10 of the lower ones were converged saddles that lead to the products, and those were at most 0.5 eV lower.", "As a test of the program alone, VASP made r²SCAN+rVV10 single points on the same structures for 1099 steps of smaller fragments without spin. Its barriers differed from our DFT code's by a mean 0.004 eV (0.6% of their mean size), and by at most 0.03."], "outcome": "Its barrier is unknown, which doesn't show that the step is slow. DFT converged no saddle on the lowest proposed path, and gave no sound estimate of its top.", "reaction_energy_eV": {"rev-vdW-DF2": 1.45, "r²SCAN+rVV10": 1.64, "optB88-vdW": 1.49, "RPBE": 1.45, "range": "0.19 eV, 13% of their mean size (0.19 eV without RPBE)", "signs": "agree"}, "run_times": ["a search for a fragment's poses with the learned potential PET-MAD (86 atoms): 202 s on 16 vCPUs (Intel Xeon).", "a search for a step's saddles with the learned potential PET-MAD (87 atoms): 3,188 s on 16 vCPUs (AMD EPYC).", "rev-vdW-DF2 search for a saddle and its ends in our DFT code, with the learned potential PET-MAD choosing the steps, 2 runs (87 atoms): 317 to 3,940 s each on 16 vCPUs (AMD EPYC).", "rev-vdW-DF2 relaxation of a slab in our DFT code (84 atoms): 34 s on 16 vCPUs (Intel Xeon).", "rev-vdW-DF2 single point on a slab in our DFT code, with a search for lower electronic states, 2 runs (84 atoms): 20 to 343 s each on 16 vCPUs (AMD EPYC).", "r²SCAN+rVV10 single point on a slab in our DFT code, with a search for lower electronic states (84 atoms): 112 s on 16 vCPUs (AMD EPYC).", "optB88-vdW single point on a slab in our DFT code, with a search for lower electronic states (84 atoms): 71 s on 16 vCPUs (AMD EPYC).", "RPBE single point on a slab in our DFT code, with a search for lower electronic states (84 atoms): 30 s on 16 vCPUs (AMD EPYC).", "searches for saddles and their ends with a learned potential, and not DFT (87 atoms): 14 s on one shared H100.", "rev-vdW-DF2 relaxation of a held top in our DFT code, with the learned potential PET-MAD choosing the steps (87 atoms): 859 s on 16 vCPUs (Intel Xeon)."]}